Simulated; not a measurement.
{"formula": "AlCl3·6H2O", "space_group": "R-3c", "property": "relaxed structure and formation energy", "method": {"name": "r²SCAN+rVV10", "program": "dft", "known_error": "On molecular and organic crystals with hydrogen in our tests, none with a Hubbard U, it put 14 formation energies 0.1 eV per atom below their measured enthalpies, and made volumes 5% too small, on average. Its competing phases and elements may have used any of our builds. Put on one zero, their energies agreed within 0.13 meV per atom in nine of ten, but about one magnetic run in fifty ended in another state."}, "notes": ["A learned potential took the relaxation's first steps, and DFT finished it. No distortion of lower symmetry was looked for, except any that an order of spins or orbitals brings, so the crystal may be unstable against one.", "The hull is built from a list of measured and predicted phases of these elements, in the same method. Most of those were relaxed by a learned potential and then loosely by DFT, which in a few left the potential's cell as it was.", "The formation energy leaves out zero-point energy, which matters with so much hydrogen.", "The cohesive energy is relative to free atoms, and not to free molecules.", "A label such as H1 counts that element's sites, in the structure's order.", "The formation energy is relative to fcc Al, O₂ molecules, H₂ molecules and Cl₂ molecules.", "Our list of phases has no other structure of this formula, so none was compared.", "In a crystal of molecules, the gap in r²SCAN+rVV10 was typically 35 to 45% narrower than by G₀W₀ in our tests."], "values": {"formation_energy_eV_per_atom": -1.316, "energy_above_hull_meV_per_atom": 0, "cohesive_energy_eV_per_atom": 3.72, "band_gap_eV": 5.71, "gap_is_direct": true, "least_direct_gap_eV": 5.71, "density_g_per_cm3": 1.74, "volume_Å3_per_atom": 10.48, "magnetic_order": "none", "dimensions_of_bonding": 0, "is_polar": false, "nearest_neighbours_Å": {"O–H": 0.99, "Al–O": 1.88, "H–Cl": 2.02}, "neighbours": {"Al": "6 O at 1.88 Å [AlO₆ octahedron]", "O": "2 H at 0.99 Å (109° apart) and 1 Al at 1.88 Å", "H1": "1 O at 0.99 Å, facing 1 Cl at 2.03 Å (O–H···Cl 172°)", "H2": "1 O at 0.99 Å, facing 1 Cl at 2.02 Å (O–H···Cl 179°)", "Cl": "4 H (2 at 2.02 and 2 at 2.03 Å)"}, "lowest_mixture_of_other_formulas": [{"formula": "Al(OH)2Cl·2H2O", "space_group": "C2/c", "share_of_atoms": 0.545, "formation_energy_eV_per_atom": -1.545, "structure_is_from": "the Materials Project"}, {"formula": "(H3O)Cl", "space_group": "R3m", "share_of_atoms": 0.455, "formation_energy_eV_per_atom": -0.969, "structure_is_from": "the Materials Project"}], "energy_above_that_mixture_meV_per_atom": -33}, "measured": ["Measured at an unlisted temperature: a = 11.827 Å and c = 11.895 Å (Buchanan and Harris, Acta Crystallographica B, 1968; COD 9011083). The relaxed volume is 4.0% smaller. In the measured cell, the relaxed fractional coordinates put every atom within 0.10 Å of its measured place.", "The measured enthalpy of formation is −1.268 eV per atom, taken here to be of the form with space group R-3c (quoted on the web site chemlab.truman.edu).", "The measured refractive index is 1.506, for light polarised along c, for white light, by the immersion method, on grains (Swanson et al., NBS Circular 539, 1957).", "The measured refractive index is 1.56, for light polarised in the basal plane, for white light, by the immersion method, on grains (Swanson et al., NBS Circular 539, 1957).", "A measured enthalpy of formation is usually for about 298 K, and from the elements in their standard states. It includes zero-point motion and the heat that the compound and its elements take up from 0 K, which a calculated formation energy leaves out.", "Measured: density 1.66 g/cm³ (single crystal).", "Measured: density 1.666 g/cm³ (trigonal).", "Measured: formation enthalpy -2691.6 kJ/mol for AlCl3(H2O)6 (chloraluminite, 298.15 K).", "Measured: formation enthalpy -2691.6 kJ/mol for AlCl3(H2O)6 (hexagonal, 298 K).", "Measured: formation enthalpy -2683 kJ/mol for AlCl3(H2O)6 (chloraluminite, 298 K).", "Measured: volume 10.92 Å³/atom (diffraction)."], "structure": {"cell": {"a": 11.926, "c": 11.228}, "sites": [["Al", "6b", 0, 0, 0], ["O", "36f", 0.034, 0.1417, 0.0974], ["H", "36f", 0.0052, 0.2027, 0.4089], ["H", "36f", 0.0733, 0.1854, 0.6483], ["Cl", "18e", 0.7273, 0, 0.25]], "relaxed_in": "r²SCAN+rVV10", "before_relaxation": {"source": "a measured one from the Crystallography Open Database", "space_group": "R-3c", "cell": {"a": 11.827, "c": 11.895}, "sites": [["Al", "6b", 0, 0, 0], ["O", "36f", 0.0385, 0.1455, 0.0906], ["H", "36f", 0.006, 0.203, 0.416], ["H", "36f", 0.07, 0.188, 0.645], ["Cl", "18e", 0.7316, 0, 0.25]]}}, "notes_on_the_results": {"notes": ["The strongest bonds, judged by their lengths, form separate AlO₆H₁₂ groups and single Cl atoms, and the shortest contact between those is H–Cl at 2.02 Å. Between atoms other than H it is O–Cl at 3.01 Å.", "The relaxed crystal is itself among the listed phases, one from the Materials Project, and the Materials Project or the COD lists a sample in its space group.", "No moments survive from a start with parallel spins.", "The band gap is direct, at Γ."]}, "run_times": {"relaxation_and_ground_state": ["The learned potential PET-MAD, first guess at the structure, which DFT may not use (44 atoms): 17 s on 4 vCPUs (Intel Xeon).", "r²SCAN+rVV10 single point (44 atoms, 3×3×3 k-mesh, spin-polarised): 8 s on 16 vCPUs (AMD EPYC).", "r²SCAN+rVV10 relaxation, 3 runs (44 atoms): from 7 s (100 k-points, 2 steps) to 15 s (3×3×3 k-mesh, 10 steps) on 16 vCPUs (AMD EPYC), summing to 30 s.", "r²SCAN+rVV10 single point with band energies, 2 runs (44 atoms, 3×3×3 k-mesh): 5 s (bands at 3 k-points) and 8 s (bands at 23 k-points) on 16 vCPUs (AMD EPYC).", "Together these used 15 vCPU-minutes."]}}